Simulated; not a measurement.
{"material": "amorphous As₃₄Ge₂₉Se₃₇", "family": "infrared chalcogenide glasses", "design": {"base": "As", "second": "Ge", "second_percent": 29, "third": "Se", "third_percent": 37, "fourth": null, "fourth_percent": 0}, "nominal_atomic_percent": {"As": 34.0, "Ge": 29.0, "Se": 37.0}, "method": "One cell of this glass, which learned potentials quenched from the melt and DFT then relaxed. One cell's values scatter about the glass's. The melts were cooled under a load, which was chosen to bring six trial glasses near their measured densities. So fast a quench leaves more disorder than a real glass has, and the composition may really crystallise or unmix. VASP then calculated the cells in r²SCAN+rVV10 at one k-point, without spin. A cell counts as relaxed if no force is over 0.15 eV/Å. A learned potential proposes how the ions follow a strain or a field, and directions in which it slides are pinned. That can leave one cell's modulus a fifth too high. The moduli are Voigt's averages, an upper bound. Neighbours are counted within 0.4 Å of the sum of their covalent radii but not across four-membered rings, and their means are over the atoms. The mean bond length averages each kind of bond's median. The formation energy is from the elements' crystals and molecules, whose runs had their own cutoff and k-meshes, with no correction. The electrons' responses are plain r²SCAN's. The spectrum is of independent electrons on a finer mesh, with the empty bands raised by HSE06's shift. Tauc's line is fitted where α is 100,000 to 400,000 per cm. The index is at 1550 nm, from that spectrum alone. The index leaves out the defects' absorption, below the Tauc gap or under 0.25 eV in r²SCAN. A nearly gapless cell's index can be a fifth from the others'.", "check_against_measurements": {"summary": "Against measurements on chalcogenide films and glasses, this method's mean error, and its root-mean-square error in a change, were: density 3% low and 4% (32 cases, and 1 with no value); Young's modulus 14% low and 20% (32 cases); index 7% high and 11% (18 cases); dielectric constant κ 4% high and 24% (8 cases, and 2 with no value); Tauc gap 22% low and 29% (27 cases). Over amorphous materials of all sorts, they were 1% high and 2% for 50 bond lengths, and 1% high and 13% for 53 coordination numbers. Between like materials the Tauc gap did no better than predicting no change. There were too few cases to judge dielectric constant κ. No formation energy or thermal conductivity was compared.", "properties": {"density": {"bar": "met", "least_change_taken_as_resolved": "10%"}, "Young's modulus": {"bar": "missed, with an error in a change of 20%, against a bar of 13% and 44% for predicting no change", "least_change_taken_as_resolved": "22%"}, "refractive index": {"bar": "missed, with an error in a change of 11%, against a bar of 3.5% and 22% for predicting no change", "least_change_taken_as_resolved": "13%"}, "mean bond length": {"bar": "missed, with an error in a change of 2.7% among films, against a bar of 2% and 22% for predicting no change", "least_change_taken_as_resolved": "4%"}, "mean coordination number": {"bar": "missed, with an error in a change of 13% (15% among films), against a bar of 10% and 69% for predicting no change", "least_change_taken_as_resolved": "17%"}}, "failed": {"Tauc gap, between like materials": "an error in a change of 29%, against a bar of 9% and 24% for predicting no change"}}, "atoms_in_the_cell": {"As": 34, "Ge": 29, "Se": 37}, "density_g_per_cm3": 4.562, "youngs_modulus_gpa": 24.477, "mean_coordination": 2.94, "mean_bond_length_angstrom": 2.447, "formation_energy_ev_per_atom": -0.051, "static_dielectric_constant": 13.088, "refractive_index": 3.298, "tauc_gap_ev": 0.856, "bulk_modulus_gpa": 20.818, "shear_modulus_gpa": 9.385, "electronic_dielectric_constant": 9.734, "hse06_gap_between_levels_at_gamma_ev": 0.999, "failures": [], "structure_from_the_learned_potential": {"cubic_cell_side_angstrom": 13.977, "positions_angstrom": {"As": [[0.58, 3.967, 1.983], [10.404, 8.586, 6.274], [2.909, 4.366, 13.012], [3.688, 11.598, 4.943], [0.725, 9.414, 5.799], [9.48, 9.151, 2.164], [1.767, 4.968, 7.24], [12.081, 8.729, 9.556], [12.013, 6.723, 6.214], [0.869, 6.09, 0.756], [10.949, 2.589, 0.481], [4.935, 1.835, 4.351], [10.121, 5.038, 6.765], [8.546, 6.954, 6.636], [8.122, 1.034, 12.441], [10.18, 3.162, 2.796], [6.26, 4.081, 1.265], [8.813, 5.232, 12.944], [2.728, 2.992, 1.132], [12.419, 13.609, 6.951], [13.475, 7.328, 8.12], [4.091, 4.753, 2.296], [0.386, 11.181, 4.134], [12.203, 11.53, 12.175], [7.291, 6.303, 0.602], [4.514, 1.063, 9.692], [9.965, 7.468, 9.601], [1.981, 12.531, 13.056], [5.349, 2.482, 6.726], [5.309, 3.866, 12.935], [10.34, 5.049, 9.195], [3.316, 6.326, 0.533], [13.418, 7.562, 2.186], [11.151, 8.919, 3.941]], "Ge": [[3.839, 11.287, 2.545], [12.77, 5.256, 9.12], [7.857, 6.456, 4.352], [10.683, 0.49, 5.305], [3.143, 0.126, 4.671], [11.94, 11.144, 4.558], [13.067, 7.646, 11.525], [6.898, 0.335, 4.415], [3.244, 12.292, 7.947], [6.019, 12.211, 5.399], [0.189, 10.917, 13.659], [3.188, 8.882, 10.938], [0.452, 9.834, 2.033], [9.069, 6.696, 2.283], [9.177, 0.905, 10.067], [2.878, 13.149, 1.264], [12.455, 13.907, 12.743], [11.766, 13.331, 9.346], [13.923, 7.417, 4.611], [6.649, 13.211, 0.927], [6.495, 9.01, 11.343], [4.28, 6.139, 8.726], [5.993, 1.891, 11.521], [2.972, 2.782, 7.268], [3.025, 8.534, 5.1], [6.888, 5.058, 11.465], [9.689, 7.358, 12.046], [4.156, 10.142, 8.916], [7.42, 9.588, 3.463]], "Se": [[1.901, 5.925, 4.957], [8.433, 9.287, 12.652], [11.074, 5.397, 2.466], [11.192, 0.213, 0.718], [13.156, 3.379, 0.083], [11.656, 11.349, 6.911], [1.053, 8.935, 12.405], [6.131, 10.916, 1.76], [7.689, 10.52, 5.611], [7.127, 4.229, 4.401], [6.444, 10.542, 9.6], [13.481, 5.305, 11.381], [13.697, 3.693, 7.574], [8.483, 1.077, 6.071], [11.858, 2.359, 4.324], [1.721, 0.913, 6.424], [6.999, 3.367, 9.843], [10.495, 12.742, 3.639], [5.645, 13.055, 7.55], [8.059, 0.496, 2.339], [2.807, 2.765, 9.672], [11.606, 7.942, 13.368], [9.672, 12.417, 9.87], [3.345, 13.094, 10.302], [4.709, 0.626, 0.735], [5.625, 4.82, 6.225], [2.801, 9.246, 1.948], [6.545, 6.928, 10.027], [5.934, 7.733, 3.657], [4.351, 8.256, 7.395], [13.554, 11.961, 10.232], [4.663, 9.105, 12.801], [1.551, 0.292, 2.87], [2.721, 6.614, 10.515], [11.726, 1.311, 10.838], [7.71, 12.701, 12.883], [0.772, 0.623, 13.0]]}}, "structure_relaxed_by_dft": {"cubic_cell_side_angstrom": 14.023, "positions_angstrom": {"As": [[0.692, 4.153, 2.034], [10.809, 8.406, 6.223], [3.05, 4.818, 13.145], [3.609, 11.961, 4.819], [0.958, 9.819, 5.547], [9.058, 8.94, 2.44], [1.363, 4.581, 6.845], [12.123, 8.759, 9.493], [12.509, 6.633, 6.152], [1.022, 6.294, 0.861], [11.162, 2.574, 0.454], [5.109, 2.029, 4.548], [10.125, 4.917, 6.751], [8.81, 6.993, 6.594], [8.285, 1.194, 12.542], [10.209, 3.171, 2.7], [6.356, 4.007, 1.189], [8.898, 5.388, 13.102], [2.673, 3.109, 0.919], [12.437, 13.567, 6.838], [13.704, 7.358, 8.2], [4.209, 4.486, 2.393], [0.169, 11.464, 3.933], [12.282, 11.596, 12.053], [7.232, 6.315, 0.701], [4.718, 1.049, 9.816], [9.976, 7.491, 9.651], [2.037, 12.612, 13.032], [5.207, 2.639, 6.979], [5.376, 4.012, 12.954], [10.363, 5.074, 9.317], [3.531, 6.432, 0.97], [13.508, 7.733, 2.232], [11.068, 8.862, 3.832]], "Ge": [[3.899, 11.596, 2.442], [12.794, 5.359, 9.263], [7.925, 5.942, 4.582], [10.633, 0.407, 5.289], [3.227, 0.387, 4.627], [11.785, 11.134, 4.439], [13.057, 7.837, 11.582], [6.912, 0.29, 4.582], [3.209, 12.411, 8.24], [5.964, 12.154, 5.384], [0.214, 11.001, 13.55], [3.16, 8.565, 10.799], [0.392, 10.028, 1.911], [8.959, 6.51, 2.473], [9.232, 0.914, 10.153], [2.954, 13.42, 1.15], [12.572, 13.96, 12.679], [11.807, 13.392, 9.268], [0.191, 7.703, 4.597], [6.645, 13.436, 0.96], [6.49, 8.877, 11.259], [3.153, 6.063, 7.904], [6.101, 1.956, 11.647], [2.809, 2.644, 7.431], [3.231, 8.873, 4.696], [7.051, 5.162, 11.526], [9.684, 7.541, 12.133], [4.02, 10.027, 8.896], [6.668, 9.083, 3.473]], "Se": [[2.269, 6.524, 4.6], [8.325, 9.448, 12.62], [11.087, 5.398, 2.32], [11.504, 0.201, 0.739], [13.316, 3.525, 0.149], [11.624, 11.301, 6.831], [1.11, 8.906, 12.414], [6.169, 11.242, 1.827], [7.215, 10.174, 5.621], [8.116, 3.804, 5.583], [6.349, 10.373, 9.484], [13.332, 5.494, 11.574], [13.872, 3.439, 8.423], [8.519, 0.621, 6.369], [11.763, 2.331, 4.354], [1.639, 0.88, 6.323], [7.218, 3.395, 9.981], [10.331, 12.778, 3.571], [5.594, 13.048, 7.556], [7.95, 0.779, 2.462], [2.711, 2.395, 9.83], [11.58, 8.257, 13.407], [9.766, 12.451, 9.966], [3.934, 12.976, 10.586], [4.757, 0.804, 0.382], [5.222, 5.06, 7.124], [2.776, 9.563, 1.842], [6.637, 6.879, 9.996], [5.812, 6.817, 4.042], [4.075, 8.24, 7.208], [13.616, 12.023, 10.078], [4.6, 8.747, 12.691], [1.72, 0.656, 2.75], [2.741, 6.274, 10.264], [11.753, 1.349, 10.797], [7.943, 12.919, 13.077], [0.845, 0.637, 12.692]]}}, "run_times": ["melt and quench on a learned NEP in LAMMPS, and an anneal on PET-MAD-S 1.6, 6 runs (100 atoms): 1,154 to 1,703 s each on 4 vCPUs (AMD EPYC).", "r²SCAN+rVV10 relaxation in VASP, 6 runs (100 atoms): 300 to 1,896 s each on 16 vCPUs (AMD EPYC, Intel Xeon).", "r²SCAN response to a field in VASP, 4 runs (100 atoms): 2,286 to 3,455 s each on 16 vCPUs (AMD EPYC).", "r²SCAN+rVV10 force constants in VASP, 3 runs (100 atoms): 553 to 677 s each on 16 vCPUs (AMD EPYC).", "r²SCAN+rVV10 elastic constants in VASP, 6 runs (100 atoms): 897 to 1,231 s each on 16 vCPUs (AMD EPYC).", "HSE06 levels in VASP, 4 runs (100 atoms): 197 to 339 s each on 16 vCPUs (AMD EPYC, Intel Xeon).", "r²SCAN optical spectrum in VASP, 4 runs (100 atoms): 391 to 739 s each on 16 vCPUs (AMD EPYC, Intel Xeon).", "r²SCAN+rVV10 force constants in VASP, with no result: 366 s on 16 vCPUs (AMD EPYC)."]}